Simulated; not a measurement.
{"formula": "ReCl3", "space_group": "R-3m", "property": "relaxed structure and ground state", "method": {"name": "PBE", "program": "VASP 6.6.1", "in_general": "The crystal is relaxed with density functional theory in VASP, a plane-wave PAW code, using PBE, a GGA functional, with spin. DFT starts from a learned potential's guess (PET-MAD or PET-OMat) where that lies near the starting structure, and from the starting structure too where the guess goes far. A few collinear magnetic orders are tried wherever a moment survives, and the relaxation keeps the starting symmetry unless such an order lowers it. All this is at 0 K, for perfectly ordered crystals, without zero-point energy, spin–orbit coupling, a Hubbard U or long-range dispersion forces. VASP gives the energies, forces and stresses, and our own optimiser moves the atoms and the cell, with the stress corrected for the finite cutoff."}, "caution": "Some of these results are doubtful; see the notes after them.", "values": {"volume_Å3_per_atom": 31.81, "density_g_per_cm3": 3.82, "formation_energy_eV_per_atom": -0.727, "band_gap_eV": 1.09, "least_direct_gap_eV": 1.13, "magnetic_order": "none"}, "structure": {"cell": {"a": 10.34, "c": 24.731}, "sites": [["Re", "18h", 0.0786, 0.9214, 0.2833], ["Cl", "18h", 0.1054, 0.8946, 0.194], ["Cl", "18h", 0.1061, 0.8939, 0.3781], ["Cl", "18h", 0.1559, 0.8441, 0.7158]], "relaxed_in": "PBE", "starting_structure": "a measured one from the Crystallography Open Database", "before_relaxation": {"space_group": "R-3m", "cell": {"a": 10.33, "c": 20.36}, "sites": [["Re", "18h", 0.0803, 0.9197, 0.2738], ["Cl", "18h", 0.0957, 0.9043, 0.1622], ["Cl", "18h", 0.1041, 0.8959, 0.3898], ["Cl", "18h", 0.1585, 0.8415, 0.7213]]}}, "measured": ["Measured at an unlisted temperature: a = 10.330 Å and c = 20.360 Å (Cotton and Mague, Inorganic Chemistry 3, 1402, 1964; COD 4343759). The relaxed volume is 21.7% larger. In the measured cell, the relaxed fractional coordinates put the farthest atom 0.67 Å from its measured place. One Re atom's 2 nearest Re in the measured crystal lie at a mean of 2.49 Å, and in the relaxed one the same atoms lie at a mean of 2.44 Å. Either the calculation or the measurement may be at fault, since published coordinates are often much less sure than the cell."], "notes_on_the_results": {"notes": ["Relaxed ReCl₃: space group R-3m, 24 atoms in the primitive cell, 31.81 Å³ per atom, 3.82 g/cm³", "Neighbours: Re has 5 Cl at 2.26 to 2.67 Å and 2 Re at 2.44 Å. Cl1 has 1 Re at 2.26 Å. Cl2 has 2 Re at 2.39 and 2.67 Å (105° apart). Cl3 has 2 Re at 2.42 Å (61° apart).", "The strongest bonds, judged by their lengths, form layers, and the shortest contact between those is Cl–Cl at 4.30 Å.", "DFT ends in this structure both from the starting structure and from a learned potential's guess.", "Formation energy: −0.727 eV per atom, from hcp Re (space group P6_3/mmc) and Cl₂ molecules.", "Magnetism: no moments. No lower state came from starting with parallel or opposed spins.", "Band gap (PBE): 1.09 eV, indirect, from a point near k = (0.33, 0.33, 0) to the zone-boundary point k = (0, 0, 1.5). The least direct gap is 1.13 eV, at the zone-boundary point k = (0, 0, 1.5). Here k is in the reciprocal axes of the conventional cell."], "on_the_method": {"caveats": ["Its layers, chains or molecules are all but unbound in this functional, so its volume probably depends on where the relaxation stopped."]}}, "run_times": {"this_calculation": ["VASP, PBE single point, 4 runs (24 atoms, 9 k-points, light settings): from 54 s to 87 s (spin-polarised) on 32 vCPUs (AMD EPYC), summing to 4.6 min.", "The learned potential PET-OMat, finite-difference Hessian to precondition DFT's relaxation, 5 runs (24 atoms): 9 to 11 s each on 4 vCPUs (AMD EPYC), summing to 52 s.", "VASP, PBE relaxation, 5 runs (24 atoms): from 2.2 min (9 k-points, 4 steps) to 8.6 min (9 k-points, 16 steps) on 32 vCPUs, summing to 29 min.", "VASP, PBE single point with band energies (24 atoms, 16 k-points, bands at 37 k-points): 5.1 min on 32 vCPUs (AMD EPYC).", "Together these used 21 vCPU-hours."]}}